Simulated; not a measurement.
{"formula": "Eu2O2(SO4)", "space_group": "C2/c", "property": "plasma frequency and Fermi velocity", "method": {"name": "r²SCAN", "program": "The DFT code and BoltzTraP2 26.3.1", "known_error": "In our tests on 28 metals, its plasma frequencies missed the measured ones by 13% in the median and were mostly too high, most of all in the magnets Fe and FeSn, at 1.7 and 2.6 times the measured."}, "notes": ["BoltzTraP2 interpolated the bands from 770 irreducible k-points. The sums over the Fermi surface are at 300 K, without spin–orbit coupling. The plasma frequency is Drude's, unscreened. All electrons are taken to have one mean free path λ, which isn't calculated. Correlations that make electrons heavier are left out.", "r²SCAN puts europium's filled 4f states too high, so the real crystal may be a semiconductor, with no Fermi surface.", "These are the figures of the magnetic order that is given, and can change much with that order.", "The remaining notes are on the crystal's structure and ground state.", "r²SCAN can make the volume of a compound of divalent Eu 5% too small. It also binds trivalent Eu too weakly, by about 0.6 eV for each Eu atom beyond its usual error, in our test against measurement.", "r²SCAN can choose the wrong magnetic order in a metal."], "caution": "Some of these results are doubtful; see the notes after them.", "structure": {"cell": {"a": 13.846, "b": 4.181, "c": 8.109, "beta": 107.41}, "sites": [["Eu", "8f", 0.1682, 0.0098, 0.0835], ["S", "4e", 0, 0.4477, 0.25], ["O", "8f", 0.0008, 0.2378, 0.3984], ["O", "8f", 0.0921, 0.3543, 0.7955], ["O", "8f", 0.2459, 0.4813, 0.6229]], "relaxed_in": "r²SCAN", "starting_structure": "a measured one from the Crystallography Open Database"}, "values": {"plasma_frequency_eV": 0.25, "rms_fermi_velocity_1e5_m_per_s": 0.69, "resistivity_times_mean_free_path_1e-16_ohm_m2": 624, "lowest_plasma_frequency_eV": 0.06, "highest_plasma_frequency_eV": 0.32, "resistivity_times_mean_free_path_along_best_axis_1e-16_ohm_m2": 378, "resistivity_times_mean_free_path_along_worst_axis_1e-16_ohm_m2": null, "spin_polarisation_of_current_percent": 100}, "ground_state": {"method": "r²SCAN", "program": "dft", "energy_above_hull_meV_per_atom": 0, "magnetic_order": "ferromagnetic", "kind_of_order_is_decided_in_this_method": false}, "notes_on_the_results": {"notes": ["The plasma frequency is 0.32 eV along c, 0.28 along b and 0.06 normal to the bc plane, with a root mean square of 0.25.", "The resistivity times λ is 378 × 10⁻¹⁶ Ω m² along c, 495 along b and 7000 normal to the bc plane, with a harmonic mean of 624. A product of over 999 isn't given as a value, since it is only rough, and the k-mesh's noise can make it far too low.", "The mean plasma frequency is 0.25 eV for the majority spin and 0.00 eV for the minority spin, which add in squares. In these sums the two spins have 0.06 and 0.00 states per eV and atom. With one relaxation time, the current's spin polarisation is 100%, in favour of the majority spin.", "A plasma frequency under 0.2 eV may be mostly the k-mesh's noise.", "In this method it has few carriers, whose number rests on a slight overlap of the bands, so these figures are only rough.", "The remaining notes are on the crystal's structure and ground state.", "Its Eu has a moment of about 6 μB, which marks it as trivalent, or nearly so. The real trivalent ion has no moment in its ground state, since its orbital moment, which is left out here, cancels its spin. r²SCAN also puts its one empty majority-spin 4f level at or just above the Fermi level, which closes any real gap or makes it far too narrow.", "The magnetic order is undecided, since the lowest states are too close to rank with confidence.", "r²SCAN puts europium's filled 4f states too high, which often closes a gap, and then makes its magnetic order unreliable. In that functional the crystal's electrons nearly fill whole bands, so the real one may well be a semiconductor."]}, "run_times": {"this_property": ["r²SCAN single point with band energies, 6 runs (18 atoms, 432 k-points, spin-polarised): from 40 s (bands at 109 k-points) to 62 s (bands at 320 k-points) on 16 vCPUs, summing to 5.5 min.", "BoltzTraP2, band interpolation and Boltzmann transport, 3 runs (18 atoms, 8 bands): from 3 s (109 irreducible k-points) to 5 s (770 irreducible k-points) on 4 vCPUs (Intel Xeon), summing to 11 s.", "Together these used 88 vCPU-minutes."]}}